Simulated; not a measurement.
{"formula": "CaLa2PtO6", "space_group": "P2_1/c", "property": "phonon spectrum", "method": {"name": "harmonic phonons by finite displacements in r²SCAN", "program": "The DFT code for the forces and phonopy 4.13 for the interpolation, with our own scripts for the force constants and sums", "known_error": "In our tests of r²SCAN on insulators without moments, the highest optical frequency at Γ, without any longitudinal shift, was typically 1.3% from the measured one (91 crystals) and the entropy at 298 K 1.2% (62), with nine in ten within about 6 and 4%, but one soft polar mode was 30% too low."}, "notes": ["The force constants are from frozen waves at 8 distinct wavevectors, on a superlattice that is at least 11 Å across.", "The LO–TO splitting is from Born charges and ε∞ found by perturbation theory with r²SCAN.", "The optical frequencies at Γ are without the shift of the longitudinal modes.", "The sums over the modes are given whether or not the crystal survives to each temperature, and leave out anharmonicity and thermal expansion.", "An instability between the calculated wavevectors could be missed, as could a weak one to a uniform strain.", "The Debye temperature is that of a Debye spectrum with the same mean frequency, and can lie far from the usual one, which rests on the sound waves.", "The dispersion's lines are in the reciprocal axes of the conventional cell, and run from Γ up to the wave that doubles the primitive cell. A point with * is interpolated, which is least sure for the lowest branches, and can make a real mode imaginary. At ζ = 0 the longitudinal modes have their shift for that direction.", "Wavevectors q are in the reciprocal axes of the conventional cell.", "The values leave out spin–orbit coupling.", "The remaining notes are on the crystal's structure and ground state.", "In our tests on compounds of Rh, Ir, Pd, Pt or Au with oxygen or a halogen, the gap in r²SCAN was typically 30 to 50% narrower than HSE06's, which may itself be too wide."], "structure": {"cell": {"a": 5.689, "b": 5.939, "c": 9.909, "beta": 124.52}, "sites": [["Ca", "2a", 0, 0, 0], ["La", "4e", 0.266, 0.0572, 0.7491], ["Pt", "2d", 0.5, 0, 0.5], ["O", "4e", 0.1575, 0.0417, 0.2663], ["O", "4e", 0.2646, 0.6872, 0.0532], ["O", "4e", 0.3801, 0.2154, 0.0605]], "relaxed_in": "r²SCAN", "starting_structure": "a calculated one from the Alexandria database"}, "values": {"has_imaginary_modes": false, "highest_frequency_cm-1": 656, "optical_frequencies_at_gamma_cm-1": [73, 91, 96, 108, 109, 114, 116, 120, 125, 125, 129, 138, 139, 153, 154, 180, 198, 216, 233, 240, 254, 259, 268, 269, 269, 275, 281, 289, 289, 299, 300, 317, 327, 346, 346, 348, 358, 364, 366, 368, 378, 380, 435, 445, 446, 527, 527, 538, 555, 556, 567, 602, 605, 607, 631, 642, 644], "highest_longitudinal_frequency_at_gamma_cm-1": 653, "frequencies_at_zone_boundary_cm-1": {"q = (0, 0, 1/2)": [49, 49, 56, 56, 86, 86, 101, 101, 115, 115, 131, 131, 135, 135, 141, 141, 174, 174, 189, 189, 212, 212, 238, 238, 260, 260, 275, 275, 281, 281, 291, 291, 312, 312, 319, 319, 340, 340, 359, 359, 361, 361, 378, 378, 428, 428, 445, 445, 530, 530, 555, 555, 590, 590, 605, 605, 637, 637, 645, 645], "q = (0, 1/2, 1/2)": [64, 64, 80, 80, 88, 88, 91, 91, 114, 114, 128, 128, 144, 144, 154, 154, 163, 163, 165, 165, 201, 201, 240, 240, 260, 260, 264, 264, 277, 277, 293, 293, 314, 314, 325, 325, 331, 331, 352, 352, 360, 360, 377, 377, 443, 443, 447, 447, 533, 533, 550, 550, 608, 608, 611, 611, 636, 636, 648, 648], "q = (1/2, 0, 1/2)": [65, 65, 85, 85, 90, 90, 95, 95, 111, 111, 128, 128, 131, 131, 148, 148, 158, 158, 160, 160, 207, 207, 240, 240, 250, 250, 275, 275, 287, 287, 292, 292, 305, 305, 322, 322, 335, 335, 352, 352, 362, 362, 376, 376, 437, 437, 459, 459, 537, 537, 550, 550, 601, 601, 604, 604, 634, 634, 648, 648], "q = (1/2, 1/2, 1/2)": [68, 68, 80, 80, 85, 85, 94, 94, 110, 110, 122, 122, 133, 133, 142, 142, 147, 147, 165, 165, 194, 194, 245, 245, 260, 260, 267, 267, 275, 275, 311, 311, 315, 315, 328, 328, 341, 341, 362, 362, 362, 362, 378, 378, 439, 439, 442, 442, 537, 537, 544, 544, 573, 573, 607, 607, 631, 631, 643, 643], "q = (1/2, 1/2, 0)": [68, 68, 78, 78, 84, 84, 96, 96, 110, 110, 115, 115, 134, 134, 141, 141, 157, 157, 167, 167, 189, 189, 246, 246, 250, 250, 272, 272, 274, 274, 318, 318, 319, 319, 325, 325, 333, 333, 355, 355, 363, 363, 372, 372, 432, 432, 450, 450, 541, 541, 560, 560, 570, 570, 609, 609, 631, 631, 645, 645], "q = (1/2, 0, 0)": [68, 72, 80, 85, 88, 91, 95, 105, 106, 114, 116, 120, 140, 148, 148, 151, 156, 156, 161, 165, 190, 214, 236, 236, 246, 252, 269, 278, 279, 288, 297, 297, 300, 306, 316, 324, 329, 334, 349, 358, 359, 362, 375, 376, 436, 453, 454, 467, 537, 542, 545, 549, 604, 604, 607, 612, 632, 637, 649, 650], "q = (0, 1/2, 0)": [69, 69, 83, 83, 96, 96, 105, 105, 112, 112, 116, 116, 119, 119, 150, 150, 158, 158, 173, 173, 206, 206, 246, 246, 260, 260, 270, 270, 275, 275, 295, 295, 310, 310, 322, 322, 333, 333, 356, 356, 364, 364, 376, 376, 436, 436, 449, 449, 545, 545, 546, 546, 590, 590, 611, 611, 637, 637, 648, 648]}, "dispersion_cm-1": {"(ζ, 0, 0)": {"ζ = 0": [0, 0, 0, 73, 91, 96, 108, 111, 114, 116, 120, 125, 125, 138, 138, 153, 154, 177, 180, 198, 216, 233, 240, 256, 259, 268, 269, 269, 281, 289, 289, 296, 300, 301, 317, 327, 346, 346, 348, 358, 364, 368, 370, 379, 420, 435, 446, 446, 527, 527, 550, 555, 567, 602, 605, 607, 631, 642, 644, 650], "ζ = 1/4*": [40, 57, 74, 78, 83, 83, 92, 109, 116, 118, 119, 129, 138, 142, 145, 146, 152, 158, 169, 177, 203, 225, 245, 247, 248, 262, 267, 280, 282, 285, 291, 292, 306, 308, 317, 322, 336, 336, 356, 360, 364, 366, 370, 376, 429, 439, 450, 454, 533, 534, 549, 555, 589, 600, 605, 608, 630, 642, 646, 650], "ζ = 1/2": [68, 72, 80, 85, 88, 91, 95, 105, 106, 114, 116, 120, 140, 148, 148, 151, 156, 156, 161, 165, 190, 214, 236, 236, 246, 252, 269, 278, 279, 288, 297, 297, 300, 306, 316, 324, 329, 334, 349, 358, 359, 362, 375, 376, 436, 453, 454, 467, 537, 542, 545, 549, 604, 604, 607, 612, 632, 637, 649, 650]}, "(0, ζ, 0)": {"ζ = 0": [0, 0, 0, 73, 91, 96, 109, 112, 114, 116, 120, 125, 125, 129, 139, 145, 153, 180, 182, 198, 216, 233, 245, 254, 259, 268, 269, 269, 275, 281, 289, 294, 299, 300, 317, 342, 346, 348, 358, 364, 364, 366, 368, 378, 399, 438, 445, 446, 527, 538, 547, 556, 566, 602, 605, 607, 631, 642, 644, 653], "ζ = 1/4*": [38, 47, 67, 77, 90, 97, 106, 107, 114, 114, 122, 123, 125, 133, 142, 143, 149, 164, 181, 186, 209, 218, 247, 251, 263, 264, 271, 272, 274, 280, 290, 298, 300, 303, 314, 334, 337, 349, 353, 359, 361, 368, 371, 379, 414, 441, 443, 451, 539, 542, 545, 557, 562, 603, 607, 611, 632, 643, 644, 652], "ζ = 1/2": [69, 69, 83, 83, 96, 96, 105, 105, 112, 112, 116, 116, 119, 119, 150, 150, 158, 158, 173, 173, 206, 206, 246, 246, 260, 260, 270, 270, 275, 275, 295, 295, 310, 310, 322, 322, 333, 333, 356, 356, 364, 364, 376, 376, 436, 436, 449, 449, 545, 545, 546, 546, 590, 590, 611, 611, 637, 637, 648, 648]}, "(0, 0, ζ)": {"ζ = 0": [0, 0, 0, 73, 91, 96, 108, 114, 115, 116, 120, 125, 125, 134, 138, 153, 154, 176, 180, 198, 216, 233, 240, 259, 260, 268, 269, 269, 276, 287, 289, 293, 300, 308, 317, 327, 346, 346, 348, 358, 364, 368, 377, 379, 408, 435, 446, 446, 527, 529, 555, 555, 567, 602, 605, 607, 631, 640, 642, 644], "ζ = 1/4*": [25, 29, 56, 70, 79, 89, 100, 107, 117, 117, 124, 127, 130, 134, 146, 150, 157, 179, 182, 194, 213, 221, 237, 252, 260, 265, 269, 273, 277, 286, 290, 294, 304, 306, 323, 324, 340, 344, 355, 358, 362, 364, 378, 379, 416, 434, 445, 445, 529, 529, 555, 556, 574, 600, 605, 606, 633, 639, 643, 645], "ζ = 1/2": [49, 49, 56, 56, 86, 86, 101, 101, 115, 115, 131, 131, 135, 135, 141, 141, 174, 174, 189, 189, 212, 212, 238, 238, 260, 260, 275, 275, 281, 281, 291, 291, 312, 312, 319, 319, 340, 340, 359, 359, 361, 361, 378, 378, 428, 428, 445, 445, 530, 530, 555, 555, 590, 590, 605, 605, 637, 637, 645, 645]}}, "density_of_states": {"bin_width_cm-1": 40, "percent_of_modes": [0, 5, 12, 11, 5, 3, 11, 10, 9, 6, 3, 4, 0, 7, 3, 6, 4]}, "mean_frequency_cm-1": 308, "mean_frequency_by_element_cm-1": {"Ca": 272, "La": 125, "Pt": 194, "O": 394}, "debye_temperature_of_the_mean_frequency_K": 590, "widest_gap_cm-1": 60, "branch_groups": [{"branches": 44, "range_cm-1": [0, 380], "kinetic_energy_percent": {"O": 48, "La": 27, "Ca": 13, "Pt": 12}}, {"branches": 4, "range_cm-1": [399, 467], "kinetic_energy_percent": {"O": 93}}, {"branches": 8, "range_cm-1": [527, 612], "kinetic_energy_percent": {"O": 93}}, {"branches": 4, "range_cm-1": [629, 656], "kinetic_energy_percent": {"O": 96}}], "zero_point_energy_meV_per_atom": 57.2, "vibrational_free_energy_meV_per_atom": {"50 K": 57, "100 K": 55, "200 K": 44, "298 K": 24, "600 K": -74, "1000 K": -260}, "vibrational_entropy_J_per_K_mol_atoms": {"50 K": 1.8, "100 K": 6.3, "200 K": 15.4, "298 K": 22.8, "600 K": 38.3, "1000 K": 50.5}, "isochoric_heat_capacity_J_per_K_mol_atoms": {"50 K": 3.9, "100 K": 9.4, "200 K": 16.7, "298 K": 20.2, "600 K": 23.5, "1000 K": 24.4}, "isochoric_specific_heat_at_298_K_J_per_g_K": 0.332, "mean_on_site_force_constant_N_per_m": {"Ca": 193, "La": 168, "Pt": 649, "O": 170}, "rms_displacement_along_one_axis_at_298_K_Å": {"Ca": 0.072, "La": 0.078, "Pt": 0.055, "O": 0.091}, "rms_displacement_along_one_axis_at_0_K_Å": {"Ca": 0.043, "La": 0.034, "Pt": 0.025, "O": 0.059}, "rms_displacement_by_axis_at_298_K_Å": {"Ca": {"a": 0.073, "b": 0.071, "c": 0.075}, "La": {"a": 0.079, "b": 0.074, "c": 0.08}, "Pt": {"a": 0.056, "b": 0.054, "c": 0.056}, "O": {"a": 0.09, "b": 0.089, "c": 0.092}}}, "ground_state": {"method": "r²SCAN", "program": "dft", "energy_above_hull_meV_per_atom": 0, "magnetic_order": "none"}, "notes_on_the_results": {"notes": ["The zone's boundary is listed only where a wave doubles the cell. The softest mode there has 52% of its kinetic energy on La, 26% on Pt and 16% on O, and moves the atoms mostly along a."]}, "run_times": {"this_property": ["r²SCAN single point (20 atoms, 64 k-points): 24 s on 4 vCPUs (AMD EPYC).", "r²SCAN single point, 145 runs: from 10 s (20 atoms, 64 k-points) to 59 s (40 atoms, 32 k-points) on 16 vCPUs, summing to 58 min.", "r²SCAN DFPT permittivity and Born charges with their ground state (20 atoms, 60 k-points, further k-points of its own for the field's response): 20 s on 16 vCPUs (AMD EPYC).", "phonopy, phonon spectrum and thermal properties from given force constants (20 atoms): 6 s on 4 vCPUs (AMD EPYC).", "phonopy, phonon density of states from given force constants (20 atoms): 3 s on 4 vCPUs (AMD EPYC).", "phonopy, phonon dispersion from given force constants (20 atoms): 2 s on 4 vCPUs (AMD EPYC).", "Together these used 16 vCPU-hours."]}}